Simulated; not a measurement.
{"formula": "LiLaF4", "space_group": "I4_1/a", "property": "Bader charges", "method": {"name": "r²SCAN, with Bader's analysis of the density", "program": "our DFT code", "known_error": "In our tests on over 100 crystals, our DFT code's and VASP's mean charges of an element differed by 0.01 e in the median, and by about 0.3 e at most, in perchlorates, where our DFT code's match a calculation with all the electrons."}, "notes": ["A Bader charge is not an oxidation state: in a salt it's usually smaller, and in an alloy it also counts how the atoms share the space.", "Our own script averages the atoms' charges, and gives any maximum of the density on a bond between two like atoms of a non-metal or metalloid to those atoms.", "The remaining notes are on the crystal's structure and ground state.", "The gap of a halide in r²SCAN is typically 25 to 35% too narrow, by our tests."], "caution": "The crystal's structure or ground state is in some doubt; see the notes after the results.", "values": {"mean_charges_e": {"Li": 0.92, "La": 2.38, "F": -0.82}, "mean_basin_volumes_Å3": {"Li": 3.1, "La": 17.5, "F": 15.4}}, "structure": {"origin_choice": 2, "cell": {"a": 5.313, "c": 11.644}, "sites": [["Li", "4a", 0, 0.25, 0.125], ["La", "4b", 0, 0.25, 0.625], ["F", "16f", 0.1503, 0.0228, 0.7957]], "relaxed_in": "r²SCAN", "starting_structure": "a calculated one, made by putting other elements into a structure from the Materials Project or the Crystallography Open Database and relaxing it with the learned potential PET-OMat"}, "ground_state": {"method": "r²SCAN", "program": "our DFT code", "energy_above_hull_meV_per_atom": 43, "magnetic_order": "none"}, "notes_on_the_results": {"notes": ["The remaining notes are on the crystal's structure and ground state.", "Learned potentials relaxed some other structures of this formula and put them higher, and DFT didn't calculate them, so one may still be lower."]}, "run_times": {"this_property": ["Our DFT code, r²SCAN single point with Bader charges (12 atoms, 245 k-points): 18 s on 4 vCPUs (Intel Xeon)."]}}